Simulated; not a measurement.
{"formula": "Sr2YSnO6", "space_group": "P2_1/c", "property": "magnetic ground state among collinear orders", "method": {"name": "r²SCAN", "program": "dft", "known_error": "On oxides and halides that come out as metals without a U in our tests, it told rightly whether a magnet has a net moment or is an antiferromagnet in 25 of 44, and gave moments to 32 of 38 that have no magnetic order. Its competing phases and elements may have used any of our builds. Put on one zero, their energies agreed within 0.13 meV per atom in nine of ten, but about one magnetic run in fifty ended in another state."}, "notes": ["The moments are spins alone, and a site's is that within a sphere whose radius is about 0.4 of its atom's shortest bond.", "A label such as O1 counts that element's sites, in the structure's order.", "The values with spin–orbit coupling rest on a further run, with no atom moved and the spins started along c. All the others leave it out.", "r²SCAN can give a metal moments that are too large, or that the real one lacks, and can choose the wrong order."], "caution": "Some of these results are doubtful; see the notes after them.", "structure": {"cell": {"a": 5.854, "b": 5.96, "c": 10.167, "beta": 125.06}, "sites": [["Sr", "4e", 0.2614, 0.0416, 0.7491], ["Y", "2a", 0, 0, 0], ["Sn", "2d", 0.5, 0, 0.5], ["O", "4e", 0.1735, 0.0295, 0.261], ["O", "4e", 0.2647, 0.7025, 0.044], ["O", "4e", 0.3493, 0.2231, 0.0486]], "relaxed_in": "r²SCAN", "starting_structure": "a calculated one from the Alexandria database"}, "values": {"magnetic_order": "ferromagnetic", "kind_of_order_is_decided_in_this_method": true, "net_moment_μB_per_formula_unit": 1.0, "magnetisation_T": 0.08, "site_moments_μB": {"O1": 0.18, "O2": 0.13, "O3": 0.18}, "spin_polarisation_at_fermi_level_percent": -100, "whole_band_gap_of_the_insulating_spin_eV": 5.21, "with_spin_orbit": {"sizes_of_spin_moments_μB": {"O": 0.16}, "net_spin_moment_μB_per_formula_unit": 1.0}, "without_it_on_the_same_k_points": {"sizes_of_spin_moments_μB": {"O": 0.16}, "net_spin_moment_μB_per_formula_unit": 1.0}, "list_of_orders": [{"order": "parallel spins", "energy_meV_per_magnetic_atom": 0}, {"order": "spins opposed in all of the O1–O3 pairs at 3.10 Å and all at 3.24 Å (0.2 μB on only half of the O)", "energy_meV_per_magnetic_atom": 4.7}, {"order": "spins opposed in all of the O1–O3 pairs at 3.10 Å and none at 3.24 Å", "energy_meV_per_magnetic_atom": 5.0}, {"order": "spins opposed in none of the O1–O3 pairs at 3.10 Å and all at 3.24 Å", "energy_meV_per_magnetic_atom": 5.7}]}, "ground_state": {"method": "r²SCAN", "program": "dft", "energy_above_hull_meV_per_atom": 89}, "notes_on_the_results": {"notes": ["By their coarse meshes of k-points, the list's energies can be several meV off.", "The polarisation is averaged over about 0.1 eV, and is negative since it favours the minority spin.", "This is the lowest state found from 17 collinear starts. The list's distances and energies, per O, are from rougher runs with fewer k-points, on the structure relaxed from parallel spins. With the full k-points, and relaxed only where that promised a gain, the best other state lies 4.8 meV per O higher. The list leaves out the state without moments, which lies at +14.6.", "It is a half-metal, with its gap in the majority spin. The crystal's carriers and moments are those of holes in its anions' p bands. A functional without exact exchange spreads such holes too far, and so can a hybrid on the same symmetric structure. A real crystal would probably trap them, on single anions or in bonds between two, and not be a magnetic metal."]}}